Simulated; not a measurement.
{"material": "amorphous Si₅₉Zn₂₃Y₁₁Na₇ oxide", "nominal_atomic_percent": {"Na": 2.68, "O": 61.69, "Si": 22.61, "Y": 4.21, "Zn": 8.81}, "how_its_cells_were_made": "The learned potential PET-MAD-S 1.6 cooled 6 melts of about 100 atoms (starting temperature 3800 to 4400 K) at 85 to 97 K/ps, with its pressure corrected to DFT's, to 45% of their starting temperature, and then to 300 K in a few ps. VASP, in r²SCAN+rVV10 without spin, then relaxed each glass's atoms and volume at 0 K. Springs kept the hot anions from pairing. So fast a quench leaves more disorder than a real glass has, and the composition may really crystallise or unmix.", "cell": "Number 1 of 6. One cell's values scatter about the glass's.", "atoms_in_the_cell": {"Na": 2, "O": 62, "Si": 23, "Y": 4, "Zn": 9}, "structure": {"method": "A learned potential's quench, last relaxed in r²SCAN+rVV10 by our DFT code.", "cubic_cell_side_angstrom": 11.074, "positions_angstrom": {"Na": [[3.07, 8.55, 2.79], [3.12, 3.0, 7.02]], "O": [[9.28, 9.22, 4.23], [10.71, 5.37, 0.49], [9.1, 6.49, 2.44], [10.9, 0.8, 9.49], [5.35, 3.6, 6.07], [9.73, 9.47, 9.19], [6.64, 9.18, 9.45], [8.82, 6.86, 5.05], [11.04, 7.34, 8.93], [7.6, 2.13, 0.88], [3.36, 10.12, 7.48], [1.86, 10.58, 3.03], [4.67, 9.03, 5.52], [3.55, 6.86, 1.03], [10.61, 5.09, 4.1], [1.67, 0.97, 6.88], [2.88, 7.35, 4.76], [0.91, 10.65, 0.51], [5.53, 6.91, 10.3], [2.26, 0.09, 9.43], [1.59, 2.11, 11.05], [10.05, 8.44, 6.69], [1.65, 5.64, 2.59], [0.74, 8.47, 1.99], [0.89, 9.61, 7.82], [4.18, 4.71, 2.42], [6.22, 2.46, 3.58], [6.18, 1.05, 10.14], [5.41, 6.55, 4.91], [5.15, 3.51, 10.78], [8.85, 4.9, 9.43], [4.03, 9.1, 10.79], [1.64, 6.19, 7.37], [3.0, 7.01, 9.52], [2.41, 4.49, 0.48], [7.92, 7.28, 0.11], [9.6, 3.05, 2.38], [7.98, 4.63, 4.02], [8.02, 4.66, 0.83], [4.1, 6.93, 7.15], [7.52, 8.93, 6.2], [0.92, 2.7, 3.62], [4.09, 1.9, 9.07], [6.43, 6.1, 2.04], [7.69, 6.97, 8.56], [10.08, 2.93, 5.49], [1.5, 4.19, 5.58], [8.76, 0.41, 7.94], [8.63, 0.16, 10.63], [9.93, 3.12, 10.93], [5.69, 10.9, 7.31], [8.34, 0.68, 3.93], [7.55, 4.83, 7.03], [10.61, 0.25, 5.11], [0.35, 4.68, 9.15], [6.61, 10.83, 1.33], [3.42, 4.61, 8.5], [9.94, 5.75, 7.27], [7.51, 2.25, 6.14], [10.37, 10.77, 2.49], [6.5, 3.04, 8.5], [4.08, 0.56, 5.32]], "Si": [[4.02, 7.53, 10.66], [8.86, 8.4, 5.57], [10.21, 4.6, 10.24], [8.76, 3.22, 1.04], [0.2, 3.69, 4.76], [3.11, 6.13, 8.15], [7.28, 0.67, 0.23], [6.72, 3.44, 6.95], [1.13, 0.69, 10.47], [4.28, 7.43, 5.6], [0.24, 5.95, 8.12], [0.69, 10.07, 2.01], [1.92, 10.82, 7.85], [8.48, 5.65, 8.04], [9.63, 10.76, 3.93], [6.96, 7.64, 9.87], [9.12, 5.75, 3.96], [7.88, 6.22, 1.35], [9.51, 11.07, 9.31], [4.51, 10.41, 6.32], [5.49, 2.48, 9.6], [10.68, 8.7, 8.13], [2.97, 5.45, 1.64]], "Y": [[4.65, 10.6, 9.41], [0.68, 3.46, 1.54], [5.78, 4.75, 3.97], [1.62, 0.84, 4.67]], "Zn": [[5.57, 4.86, 0.86], [8.43, 2.7, 4.15], [9.37, 1.34, 6.38], [6.72, 0.83, 2.83], [0.1, 6.82, 1.61], [7.37, 9.96, 7.72], [5.62, 1.75, 5.26], [3.02, 3.47, 10.04], [1.91, 5.8, 4.66]]}}, "density": {"method": "The volume that VASP's r²SCAN+rVV10 gave after the learned potential's quench.", "known_error": "It was 4% from the measured density (root mean square) in 45 oxide glasses and dense films.", "g_per_cm3": 3.21}, "thermal_conductivity": {"method": "Calculated by the harmonic theory of Allen and Feldman, in r²SCAN+rVV10 without spin, by our plane-wave PAW DFT code. That relaxed the cell's atoms again at its volume, to 0.003 eV/Å, and found its force constants by perturbation theory, at 500 eV and Γ. They were interpolated to 4×4×4 wavevectors, with the long-ranged forces of the Born charges. A mode's diffusivity sums its couplings to the others by the heat flux, and we gave that sum's delta function a Gaussian's standard deviation of 1.3 meV, which is four spacings of the lower half of the modes. The modes have Bose–Einstein statistics, and the structure is frozen at every temperature. Anharmonicity, the long free paths of sound waves, any electrons' heat and a film's interfaces are left out.", "known_error": "It usually reads low, and it failed its check on films. For about 55 bulk oxide glasses at room temperature, it gave a median 0.8 of the measured value, and 0.65 to 1.1 for eight in ten. About a quarter of those were measured as diffusivities, which we multiplied by our own heat capacities. For 19 oxide and nitride films the median was 0.8 too, but that range was 0.5 to 1.6, and it predicted the changes between one laboratory's films no better than assuming none. In–Zn and In–Ga–Zn oxides read 0.45 to 0.75, and no oxide of Hf or Zr could be checked. Other temperatures are nearly unchecked, and the cold values can be much lower still, as Si₃N₄'s was at 100 K.", "at_300_k_w_per_m_k": 0.652, "along_x_y_and_z_at_300_k_w_per_m_k": [0.581, 0.677, 0.697], "by_temperature_w_per_m_k": {"100 K": 0.359, "150 K": 0.475, "200 K": 0.553, "250 K": 0.609, "300 K": 0.652, "400 K": 0.71, "500 K": 0.748, "600 K": 0.772}}, "dielectric_response": {"method": "Perturbation theory in r²SCAN+rVV10 by our DFT code, on a shifted 2×2×2 mesh, with the ions' part from the harmonic modes at Γ. One soft mode can dominate that part in a cell.", "known_error": "These weren't themselves checked against measurements. In 356 oxide cells both constants were a median 2% above those of a method in VASP, whose static constant erred by about 25% against measured oxides. That one was 1.6 to 1.8 times too high for five of nine films with much La or Zr, and only 0.4 to 0.6 of the four highest measured constants, those of Nb₂O₅, SrTa₂O₆, LaLuO₃ and a bismuth borate.", "electronic_dielectric_constant": 2.63, "static_dielectric_constant": 6.85, "mean_born_charges_e": {"Na": 1.13, "O": -1.74, "Si": 3.2, "Y": 3.54, "Zn": 2.0}}, "run_times": ["r²SCAN+rVV10 relaxation, perturbation theory with a field and Allen–Feldman sums in our DFT code (100 atoms): 486 s on 16 vCPUs (AMD EPYC)."]}